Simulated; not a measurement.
{"formula": "LaAs2", "space_group": "Cc", "property": "self-trapping of a carrier as a small polaron", "of": {"carrier": "electron"}, "method": {"name": "r²SCAN supercell at one k-point, searched from several distortions in PBEsol, with the carrier's self-interaction avoided by taking its energy from an orbital of the distorted, neutral cell and its forces from a run with a twentieth of it", "program": "VASP 6.6.1, with our DFT code for the permittivities", "known_error": "In 34 cases in oxides and halides, of which only three were free holes, it agreed with measurement on whether a carrier traps itself."}, "notes": ["Only a few of the crystal's bonds and sites were distorted, so a trap elsewhere isn't ruled out."], "caution": "Some of these results are doubtful; see the notes after them.", "values": {"trapping_energy_eV": 0.0}, "structure": {"cell": {"a": 12.981, "b": 14.556, "c": 9.155, "beta": 134.81}, "sites": [["La", "4a", 0, 0.0405, 0], ["La", "4a", 0.1048, 0.4584, 0.304], ["La", "4a", 0.1833, 0.2218, 0.6023], ["La", "4a", 0.3898, 0.1973, 0.2067], ["As", "4a", 0.0803, 0.1286, 0.7864], ["As", "4a", 0.2029, 0.3772, 0.0967], ["As", "4a", 0.2926, 0.1274, 0.4276], ["As", "4a", 0.3136, 0.0256, 0.6752], ["As", "4a", 0.3201, 0.3735, 0.9687], ["As", "4a", 0.3947, 0.3725, 0.6937], ["As", "4a", 0.479, 0.1188, 0.9879], ["As", "4a", 0.4858, 0.2477, 0.6289]], "relaxed_in": "r²SCAN", "starting_structure": "a measured one from the Crystallography Open Database"}, "ground_state": {"method": "r²SCAN", "program": "our DFT code", "energy_above_hull_meV_per_atom": 0, "magnetic_order": "none"}, "notes_on_the_results": {"notes": ["The supercell has 48 atoms, and its images lie 9.8 Å apart. In that cell, at one mean-value k-point, away from Γ, VASP relaxed five starting distortions with PBEsol, in which none bound the electron, and then the likeliest of them with r²SCAN. In r²SCAN, at that k-point, the undistorted cell's lowest empty orbital is 50% on La and 50% on As, counting only what lies within spheres about the atoms, which would miss much of it if it is s-like.", "No self-trapped electron was found. From the likeliest starting structure it spread too far to count as localised in both functionals, even when the forces that it exerts on the atoms were artificially increased. So the trapping energy is given as 0. A large polaron, wider than the cell, isn't ruled out.", "A starting distortion around a single atom was calculated for La, and for no other element. A lower state may have been missed, since the starting structures covered three of the four sites of La. Much of the conduction-band bottom lies on La, whose 4f levels r²SCAN puts too low, so the result is less certain than usual.", "Another form of this crystal is 1 meV per atom lower, so this one may be unstable to a distortion that this supercell can't hold.", "The remaining notes are on the crystal's structure and ground state.", "At its size, the gap in r²SCAN is typically 20 to 40% too narrow, by our tests, and can be under half the real one."]}, "run_times": {"this_property": ["Our DFT code, r²SCAN single point (24 atoms, 16 k-points): 32 s on 4 vCPUs (Intel Xeon).", "Our DFT code, r²SCAN DFPT Γ-point phonons, permittivity and Born charges with their ground state (24 atoms, 48 k-points, further k-points of its own for the field's response): 14 min on 16 vCPUs (Intel Xeon).", "pydefect, finite-size charge corrections: 2 s on 4 vCPUs (Intel Xeon)."]}}